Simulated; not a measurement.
{"material": "amorphous Fe₇₁P₁₈Mo₆B₅", "nominal_atomic_percent": {"B": 5.0, "Fe": 71.0, "Mo": 6.0, "P": 18.0}, "how_its_cells_were_made": "The learned potential PET-OMat-S 1.0 cooled 4 melts of about 100 atoms (starting temperature 2300 to 2500 K) at 64 to 70 K/ps, with its pressure corrected to DFT's, to 45% of their starting temperature, and then to 300 K in a few ps. VASP, in r²SCAN at one k-point, with collinear spin from a ferromagnetic start, then relaxed each glass's atoms and volume at 0 K. So fast a quench leaves more disorder than a real glass has, and the composition may really crystallise or unmix.", "cell": "Number 2 of 3. One cell's values scatter about the glass's.", "atoms_in_the_cell": {"B": 5, "Fe": 69, "Mo": 6, "P": 17}, "structure": {"method": "A learned potential's quench, relaxed in r²SCAN by VASP.", "cubic_cell_side_angstrom": 10.445, "positions_angstrom": {"B": [[4.36, 1.4, 7.29], [5.58, 1.87, 3.52], [6.33, 0.77, 0.64], [9.13, 0.32, 5.45], [2.97, 9.11, 4.28]], "Fe": [[1.39, 9.38, 9.74], [0.53, 3.46, 4.87], [7.2, 1.96, 2.08], [8.88, 0.51, 7.63], [9.81, 8.75, 5.9], [4.39, 6.06, 1.82], [4.64, 8.64, 5.43], [8.6, 4.83, 5.2], [3.06, 8.4, 7.88], [5.11, 0.86, 9.41], [5.25, 1.03, 5.42], [3.05, 0.13, 5.97], [5.48, 7.18, 10.34], [0.28, 10.14, 1.56], [1.94, 5.25, 0.46], [6.48, 3.49, 4.62], [0.41, 7.45, 0.45], [1.31, 1.69, 0.05], [4.59, 5.34, 4.17], [3.77, 2.91, 4.11], [3.11, 7.77, 0.18], [8.62, 7.15, 4.4], [4.66, 1.68, 1.63], [3.79, 0.33, 3.46], [9.5, 1.82, 1.23], [8.13, 6.93, 9.91], [4.53, 8.18, 2.95], [8.62, 3.51, 3.19], [5.16, 9.54, 1.12], [6.8, 9.48, 9.62], [6.2, 2.88, 10.29], [1.03, 9.98, 4.06], [6.94, 7.83, 1.81], [1.84, 1.63, 2.38], [7.88, 1.36, 9.74], [8.83, 9.55, 3.67], [4.42, 3.11, 8.4], [2.17, 3.59, 9.17], [6.18, 10.25, 3.17], [2.77, 7.07, 4.14], [4.32, 4.28, 0.25], [2.63, 0.9, 8.38], [7.95, 10.17, 1.42], [2.67, 2.66, 6.62], [0.24, 2.45, 8.1], [2.36, 9.09, 2.2], [3.04, 0.12, 0.55], [0.03, 7.86, 8.14], [1.77, 8.4, 5.8], [8.47, 3.47, 8.61], [6.56, 1.74, 7.51], [10.25, 5.52, 9.21], [1.77, 5.0, 7.45], [6.96, 5.68, 3.19], [0.51, 0.99, 6.17], [7.5, 1.27, 4.53], [9.18, 9.15, 9.93], [8.9, 2.48, 6.04], [5.95, 7.71, 7.91], [3.66, 6.6, 6.37], [5.02, 9.92, 7.41], [5.63, 3.81, 2.39], [0.45, 3.61, 2.09], [4.72, 4.22, 6.39], [0.35, 7.74, 3.29], [9.92, 1.44, 3.68], [8.97, 6.03, 1.66], [8.3, 3.93, 0.6], [1.9, 5.06, 3.29]], "Mo": [[7.2, 9.52, 5.96], [8.44, 6.28, 7.3], [6.35, 5.08, 8.82], [6.35, 6.31, 5.78], [0.56, 6.21, 5.54], [3.92, 5.81, 8.7]], "P": [[6.56, 5.42, 0.85], [0.07, 3.59, 10.31], [7.04, 4.04, 6.75], [4.48, 9.09, 9.46], [1.75, 6.82, 9.07], [2.66, 4.75, 5.37], [10.04, 4.44, 7.0], [6.54, 8.08, 4.11], [8.21, 8.58, 7.94], [1.17, 9.79, 7.44], [3.09, 3.66, 2.05], [10.07, 5.34, 3.52], [1.92, 1.58, 4.61], [3.5, 2.19, 10.22], [9.19, 8.29, 1.68], [2.12, 6.88, 1.98], [10.08, 0.67, 9.68]]}}, "density": {"method": "The volume that VASP's r²SCAN gave after the learned potential's quench.", "known_error": "Against 31 measured amorphous metals it was 3% high on average, and its root-mean-square error in a change was 9%.", "g_per_cm3": 7.3}}